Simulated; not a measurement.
{"formula": "CoSO4·H2O", "space_group": "C2/c", "property": "lattice thermal conductivity", "of": {"temperature_K": 300}, "method": {"name": "the phonons' Boltzmann equation with three-phonon, four-phonon and isotope scattering but none by spins, and wave-like tunnelling between branches, on forces from r²SCAN+U", "program": "The DFT code, and phono3py 4.13, with our own scripts for the force constants, the four-phonon rates and the isotopes' scattering", "known_error": "In our test of r²SCAN near 300 K on 44 crystals that are bonded in three dimensions, it lay typically 13% above single crystals' measured values and 50% above polycrystals', and one in ten was off by a factor of 2. None of those was a metal or a magnet, or held hydrogen. Our first tests had four-phonon rates from the quartic constants alone. With this record's method, on r²SCAN's or r²SCAN+rVV10's forces from the DFT code, 68 crystals' conductivities near 300 K lay a median of 12% above their measured values, and missed them by a factor of 1.3 on average. Most of those have no molecular ion."}, "notes": ["The conductivity is a mean over directions, for the perfect lattice as it is at 0 K, whether or not that survives to this temperature.", "The force constants were fitted to the forces in 40 randomly displaced supercells, with Born charges found by perturbation theory with PBEsol+U, on the crystal as relaxed in that, with a U of 3.32 eV on Co.", "The forces are those of the antiferromagnetic state that was calculated, at 0 K. Heat that the spins carry is left out, and so is their scattering of phonons. That scattering would lower the lattice's part, above all where the spins are disordered. In our test at 300 K, MnF₂, MnO and MnTe, and NiO and Fe₂O₃ with a U, came out at 0.7 to 1.4 times their measured conductivities, but Cr₂O₃ at 3.4 times.", "The strongest bonds set the cubic forces' share, which says little of a loosely held atom.", "The carriers' medians are weighted by the heat that each mode carries, and that of the free path needn't be the product of the other two. These medians follow whichever modes still carry the heat, so more scattering can raise them.", "Branches are counted from the lowest at each wavevector.", "The phonons' mesh has 350 wavevectors, and a listed mode's share of the heat is that of all its equivalent wavevectors together. The modes nearest Γ also stand for the longer waves that the mesh misses, so their shares, and those of the lowest frequencies, depend on the mesh.", "Tunnelling between branches is in the conductivity, and is left out of the shares of the heat and of the medians.", "Hydrogen's zero-point motion is large, and its effect on the force constants is left out. In our test, r²SCAN gave LiH 1.5 times its measured conductivity, and NaH 3 times a pressed pellet's.", "An element's sites are numbered in the order in which the structure lists them.", "The heat capacity and the diffusivity too are the vibrations' alone.", "Wavevectors q are in the reciprocal axes of the conventional cell.", "The remaining notes are on the crystal's structure and ground state.", "In our tests on oxides, the gap in r²SCAN with a U missed measured ones by 0.5 eV on average, and was about as often too wide as too narrow.", "r²SCAN+U can choose the wrong magnetic order, or give one to a crystal that really has none."], "values": {"conductivity_W_per_m_K": 4.1, "conductivity_by_axis_W_per_m_K": {"a": 5.0, "b": 4.2, "c": 4.1}, "principal_conductivities_W_per_m_K": [3.0, 4.2, 5.2], "isotopically_pure_conductivity_W_per_m_K": 4.1, "conductivity_in_100_nm_grains_W_per_m_K": 3.3, "conductivity_by_axis_within_one_100_nm_grain_W_per_m_K": {"a": 4.2, "b": 3.3, "c": 3.3}, "frequency_below_which_heat_is_carried_in_100_nm_grains_cm-1": {"50%": 80, "90%": 221}, "percent_of_heat_by_the_lowest_three_branches_in_100_nm_grains": 63, "lattice_thermal_diffusivity_mm2_per_s": 1.7, "isochoric_heat_capacity_MJ_per_m3_K": 2.4, "heat_carriers": {"median_free_path_nm": 15, "median_speed_km_per_s": 2.7, "median_lifetime_ps": 5.3, "percent_of_heat_capacity_that_carries_half_the_heat": 1.8}, "frequency_below_which_heat_is_carried_cm-1": {"50%": 68, "90%": 194}, "percent_of_heat_by_frequency_cm-1": {"0 to 50": 33, "50 to 100": 38, "100 to 150": 14, "150 to 200": 6, "200 to 250": 3, "250 to 300": 2, "over 300": 5}, "percent_of_heat_by_branch": {"1": 25, "2": 26, "3": 19, "4": 6, "5": 4, "6": 3, "7 to 54": 18}, "modes_that_carry_the_most_heat": [{"branch": 3, "at": "q = (0, 1/5, 0)", "equivalent_wavevectors": 2, "frequency_cm-1": 44, "speed_km_per_s": 4.9, "lifetime_ps": 22, "percent_of_heat": 3.6}, {"branch": 3, "at": "q = (0, 0, 1/5)", "equivalent_wavevectors": 2, "frequency_cm-1": 47, "speed_km_per_s": 4.6, "lifetime_ps": 17, "percent_of_heat": 2.4}, {"branch": 1, "at": "q = (0, 1/5, 0)", "equivalent_wavevectors": 2, "frequency_cm-1": 27, "speed_km_per_s": 3.3, "lifetime_ps": 27, "percent_of_heat": 2.0}, {"branch": 2, "at": "q = (0, 1/5, 1/5)", "equivalent_wavevectors": 4, "frequency_cm-1": 44, "speed_km_per_s": 4.0, "lifetime_ps": 10, "percent_of_heat": 1.9}, {"branch": 1, "at": "q = (0, 1/5, 1/5)", "equivalent_wavevectors": 4, "frequency_cm-1": 37, "speed_km_per_s": 2.7, "lifetime_ps": 22, "percent_of_heat": 1.8}, {"branch": 2, "at": "q = (1/7, 0, 0)", "equivalent_wavevectors": 2, "frequency_cm-1": 28, "speed_km_per_s": 3.5, "lifetime_ps": 26, "percent_of_heat": 1.8}, {"branch": 3, "at": "q = (1/7, 0, −1/5)", "equivalent_wavevectors": 2, "frequency_cm-1": 65, "speed_km_per_s": 6.5, "lifetime_ps": 6.1, "percent_of_heat": 1.8}, {"branch": 2, "at": "q = (0, 1/5, 0)", "equivalent_wavevectors": 2, "frequency_cm-1": 28, "speed_km_per_s": 3.2, "lifetime_ps": 23, "percent_of_heat": 1.7}], "heat_capacity_weighted_anharmonic_linewidth_percent_of_frequency": 2.4, "cubic_forces_at_classical_thermal_displacements_percent_of_harmonic": 15, "four_phonon_percent_of_heat_carrying_phonons_scattering": 13, "tunnelling_percent_of_conductivity": 9}, "structure": {"cell": {"a": 6.897, "b": 7.704, "c": 7.446, "beta": 116.34}, "sites": [["Co", "4c", 0.25, 0.25, 0], ["H", "8f", 0.0856, 0.0388, 0.7045], ["S", "4e", 0, 0.408, 0.25], ["O", "4e", 0, 0.8866, 0.25], ["O", "8f", 0.0172, 0.2987, 0.0959], ["O", "8f", 0.1962, 0.4798, 0.8428]], "relaxed_in": "r²SCAN+U (U = 2.3 eV on Co)", "starting_structure": "a measured one from the Crystallography Open Database"}, "ground_state": {"method": "r²SCAN+U", "program": "dft", "energy_above_hull_meV_per_atom": 0, "magnetic_order": "antiferromagnetic"}, "notes_on_the_results": {"notes": ["The isotopes' scattering is by Tamura's formula, with each atom's density of modes from our own sum over 18,518 wavevectors, in place of phono3py's widths.", "The four-phonon rates are our own sum of the golden rule. Beside the quartic constants, their amplitude has the cubic ones in second order, which cancel much of the quartic term where stiff bonds swing.", "Resonances, which the three-phonon rates already count, are subtracted from the four-phonon ones, and a rate that then falls below zero is set to zero.", "The direction of the lowest principal value lies 19° from the normal to a and b.", "The conductivity would be 14% higher without four-phonon scattering, and 1% lower in the relaxation-time approximation.", "Our own correction for the longest sound waves, which phono3py's mesh samples poorly, gives 13% of the conductivity.", "The grains' walls are taken to scatter every phonon. The conductivity in grains includes 0.37 W/(m K) of tunnelling, which was calculated again with the walls' scattering added to the modes' widths. The values by axis within one grain include tunnelling.", "Tunnelling isn't calculated again for the mean values without four-phonon scattering and with one isotope of each element, but is held at 0.36 W/(m K).", "By the fitted force constants, the lowest optical mode at Γ is 58 cm⁻¹, with 91% of its kinetic energy on O (66% on O2 and 22% on O3); and the lowest mode of the waves that double the cell, at q = (0, 0, 1/2), is 60 cm⁻¹, with 60% of its kinetic energy on O (38% on O2 and 19% on O3), 20% on S and 20% on Co. A mode can be low because its atoms are heavy, so these shares needn't show which atom is held most loosely.", "A separate calculation of its harmonic spectrum, by frozen waves, found no imaginary mode at its own wavevectors."]}, "run_times": {"this_property": ["Drawing of randomly displaced supercells: 3 s on 4 vCPUs (Intel Xeon).", "r²SCAN+U single point, 44 runs (spin-polarised): from 21 s (108 atoms, 4 k-points) to 4.2 min (180 atoms, 2 k-points) on 16 vCPUs (AMD EPYC), summing to 62 min.", "PBEsol+U single point, 3 runs (36 atoms, spin-polarised): from 11 s (36 k-points) to 21 s (120 k-points) on 16 vCPUs (AMD EPYC), summing to 44 s.", "PBEsol+U search for the lowest filling of the orbitals (36 atoms, 8 k-points, spin-polarised, light settings): 2.1 min on 4 vCPUs (AMD EPYC).", "PBEsol+U relaxation (36 atoms, 36 k-points, spin-polarised, 7 steps): 18 s on 16 vCPUs (AMD EPYC).", "PBEsol+U single point with band energies, 2 runs (36 atoms, 120 k-points, spin-polarised): 31 s (bands at 74 k-points) and 31 s (bands at 39 k-points) on 16 vCPUs (AMD EPYC).", "PBEsol+U DFPT permittivity and Born charges with their ground state (36 atoms, 36 k-points, further k-points of its own for the field's response, spin-polarised): 1.7 min on 16 vCPUs (AMD EPYC).", "phono3py and our own script, phonon Boltzmann transport with three-phonon scattering and randomly sampled four-phonon processes, after a fit of force constants to given forces (18 atoms, 350 three-phonon q-points): 26 min on 16 vCPUs (AMD EPYC).", "Together these used 25 vCPU-hours."]}}